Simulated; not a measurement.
{"material": "amorphous Ti₀.₇Hf₀.₃O₂ on InSb", "family": "amorphous insulators on silicon, germanium and other cubic channels", "design": {"channel": "InSb", "host": "Ti", "guest": "Hf", "share": 0.3, "nitrogen": 0}, "what": "one cell of amorphous Ti₀.₇Hf₀.₃O₂", "formula": "Hf10Ti24O68", "method": "Quenched from the melt with the learned potential PET-MAD, which also gave the vibrations, and relaxed with its cell in r²SCAN (our DFT code). The gap with vibrations is from one snapshot, so its difference from the gap at rest is noisy. A gap is at Γ. It passes over one filled level for every 20 anions, and up to as many empty ones that are spread over fewer than ten atoms. The number of empty levels that are passed over is 1 in r²SCAN, 0 in HSE06, and in dielectric-dependent PBE0 1 at rest and 1 in the snapshot. So those four gaps may not all end on the same level. With no empty level passed over in each, and the same filled ones, the gaps would be 3.32, 4.52, 4.88 and 4.63 eV. Our DFT code is version 0.2.0, and VASP is version 6.6.1, in our patched build r10. PET-MAD gives forces in two ways, as the gradient of its energy and by a quicker direct prediction, which needn't agree with it. This cell was quenched with the gradient, and the glasses in the method's own check against measurements with the direct forces. The optical permittivity is from r²SCAN in VASP.", "check_against_measurements": {"summary": "This method failed its check, against internal photoemission from one group on 12 channels and photoemission from seven groups on silicon. Between channels, a change in the insulator's conduction edge over the channel's valence edge was 0.68 eV off (root mean square), where 0.5 was allowed and predicting no change gives 0.70. A change of insulator was 0.69 eV off for electrons, against 0.64, and 0.87 for holes, against 0.92. Without silica, both were about twice as far off as predicting no change. Against internal photoemission, the conduction edges of insulators other than silica lay 0.5 eV too low on silicon, on average, and 0.5 eV too high on germanium. Barriers for holes were 0.7 eV too high on average, and Al₂O₃'s and HfO₂'s on silicon 0.9 to 2.3 eV too high. Nine of the alloy channels weren't compared, SiGe among them. The channel's gap, which the barrier for electrons subtracts, is unchecked, as are the density, the permittivity and the bonds.", "properties": {}}, "caveats": ["By our own rule, a cell is partly crystallised if its cations' strongest Bragg peak is over half a perfect crystal's. Glassy ones have 0.15 to 0.4 of it, and some lie between.", "The hybrid's gaps of these glasses can miss those of real films by about 2 eV either way. Silica's is 9.9 eV against a measured 8.9 (Afanas'ev and Stesmans, 2000)."], "quench_ps": 14.7, "partly_crystallised": false, "density_g_cm3": 5.146, "optical_permittivity_zz": 4.807, "gap_ev": {"r2scan": 3.387, "hse06": 4.518, "dielectric_dependent_pbe0": 4.946, "dielectric_dependent_pbe0_with_vibrations": 4.702}, "cations": {"Hf": {"anions_around": 6.2, "median_bond_angstrom": 2.1}, "Ti": {"anions_around": 5.292, "median_bond_angstrom": 1.914}}, "largest_force_left_ev_angstrom": 0.019, "structure_from_learned_potential": {"lattice_angstrom": [[10.931, 0.0, 0.0], [0.0, 10.931, 0.0], [0.0, 0.0, 10.931]], "sites_fractional": [["O", 0.2701, 0.2397, 0.7836], ["O", 0.5771, 0.5592, 0.7748], ["O", 0.8657, 0.6046, 0.074], ["O", 0.0103, 0.5425, 0.2709], ["Ti", 0.0473, 0.5311, 0.9005], ["O", 0.5408, 0.2221, 0.7368], ["O", 0.0935, 0.5174, 0.7266], ["O", 0.9268, 0.2628, 0.0802], ["O", 0.7324, 0.495, 0.254], ["Ti", 0.3194, 0.0348, 0.074], ["Hf", 0.7647, 0.544, 0.8305], ["Hf", 0.0665, 0.4323, 0.4041], ["O", 0.4903, 0.4685, 0.307], ["O", 0.9499, 0.082, 0.5247], ["Hf", 0.7449, 0.7749, 0.6013], ["O", 0.6259, 0.4838, 0.5057], ["O", 0.194, 0.1465, 0.0415], ["Hf", 0.325, 0.2982, 0.5076], ["Ti", 0.1074, 0.939, 0.2519], ["O", 0.3618, 0.1342, 0.5752], ["O", 0.3762, 0.2391, 0.339], ["O", 0.0244, 0.9023, 0.3879], ["O", 0.5664, 0.7599, 0.6031], ["O", 0.7566, 0.2963, 0.4496], ["Ti", 0.0444, 0.9196, 0.5515], ["O", 0.1026, 0.6144, 0.0369], ["Ti", 0.6414, 0.394, 0.3377], ["Ti", 0.7665, 0.4181, 0.5764], ["O", 0.7478, 0.3731, 0.7312], ["O", 0.4101, 0.4479, 0.9152], ["O", 0.2902, 0.8961, 0.9978], ["O", 0.8743, 0.8015, 0.2061], ["O", 0.7551, 0.1156, 0.6423], ["O", 0.2492, 0.4276, 0.378], ["Ti", 0.0712, 0.2194, 0.1559], ["Hf", 0.4889, 0.5747, 0.6115], ["O", 0.9316, 0.4504, 0.5351], ["Hf", 0.3782, 0.8296, 0.5558], ["Ti", 0.3349, 0.404, 0.2365], ["Ti", 0.4879, 0.5923, 0.9301], ["Ti", 0.2669, 0.7102, 0.1048], ["O", 0.5851, 0.1165, 0.4164], ["Ti", 0.8231, 0.2915, 0.9596], ["O", 0.7041, 0.924, 0.0372], ["O", 0.7739, 0.8384, 0.7783], ["Ti", 0.9898, 0.6592, 0.1639], ["Ti", 0.3143, 0.7899, 0.8285], ["Ti", 0.7035, 0.5624, 0.099], ["Ti", 0.7523, 0.8211, 0.335], ["O", 0.3117, 0.5711, 0.1928], ["O", 0.048, 0.2704, 0.3082], ["O", 0.8444, 0.1599, 0.8526], ["O", 0.9438, 0.8977, 0.9881], ["O", 0.7345, 0.9189, 0.4868], ["O", 0.6867, 0.6723, 0.9456], ["O", 0.3829, 0.7816, 0.1994], ["O", 0.5857, 0.003, 0.8178], ["O", 0.6637, 0.2061, 0.9705], ["O", 0.6161, 0.741, 0.281], ["O", 0.1485, 0.7849, 0.8221], ["O", 0.1252, 0.7866, 0.1816], ["O", 0.0068, 0.2611, 0.7258], ["Ti", 0.9224, 0.1238, 0.6905], ["Hf", 0.7642, 0.0994, 0.4414], ["O", 0.1496, 0.3955, 0.9033], ["Ti", 0.9923, 0.6016, 0.6124], ["O", 0.2037, 0.349, 0.137], ["O", 0.706, 0.4361, 0.9899], ["O", 0.0132, 0.9886, 0.7279], ["O", 0.4951, 0.7823, 0.8864], ["O", 0.7802, 0.0044, 0.2763], ["O", 0.4145, 0.6708, 0.445], ["O", 0.2514, 0.0191, 0.2419], ["O", 0.5333, 0.5928, 0.0975], ["O", 0.4776, 0.0639, 0.1728], ["O", 0.9587, 0.7839, 0.6217], ["O", 0.1995, 0.8819, 0.552], ["O", 0.3649, 0.9246, 0.727], ["O", 0.4081, 0.1374, 0.9535], ["O", 0.4321, 0.3177, 0.1096], ["Hf", 0.9732, 0.8321, 0.8256], ["Ti", 0.6455, 0.8494, 0.8983], ["O", 0.3519, 0.6873, 0.6925], ["O", 0.3944, 0.4241, 0.6089], ["O", 0.1532, 0.3273, 0.5581], ["O", 0.8078, 0.7085, 0.4361], ["Ti", 0.6688, 0.1433, 0.794], ["O", 0.4233, 0.9319, 0.4176], ["Ti", 0.5524, 0.2032, 0.1], ["Ti", 0.4646, 0.6592, 0.2798], ["Ti", 0.1421, 0.3439, 0.7285], ["Hf", 0.4024, 0.1066, 0.7525], ["O", 0.9113, 0.4292, 0.8961], ["O", 0.0051, 0.0467, 0.1726], ["O", 0.9317, 0.6485, 0.8302], ["O", 0.3246, 0.6601, 0.9522], ["Hf", 0.3023, 0.306, 0.9684], ["O", 0.0964, 0.6032, 0.4966], ["O", 0.795, 0.5933, 0.6491], ["Ti", 0.4452, 0.0777, 0.3465], ["Ti", 0.8504, 0.9455, 0.1192], ["O", 0.6395, 0.2649, 0.2229]]}, "structure_after_r2scan": {"lattice_angstrom": [[11.016, 0.136, -0.129], [0.136, 10.744, -0.177], [-0.129, -0.177, 10.97]], "sites_fractional": [["O", 0.2643, 0.2343, 0.7904], ["O", 0.5736, 0.5626, 0.782], ["O", 0.8984, 0.5682, 0.0573], ["O", 0.0219, 0.5559, 0.28], ["Ti", 0.0298, 0.5245, 0.9199], ["O", 0.5343, 0.2314, 0.746], ["O", 0.0918, 0.5131, 0.745], ["O", 0.9284, 0.267, 0.0845], ["O", 0.738, 0.5019, 0.2414], ["Ti", 0.3179, 0.0275, 0.0804], ["Hf", 0.7631, 0.5453, 0.8245], ["Hf", 0.0757, 0.4423, 0.4123], ["O", 0.4955, 0.47, 0.2976], ["O", 0.9436, 0.0738, 0.5239], ["Hf", 0.7437, 0.7817, 0.6006], ["O", 0.632, 0.496, 0.4923], ["O", 0.1909, 0.1395, 0.0466], ["Hf", 0.3288, 0.298, 0.5113], ["Ti", 0.1106, 0.9407, 0.2642], ["O", 0.3656, 0.1327, 0.5791], ["O", 0.3726, 0.2381, 0.3407], ["O", 0.0142, 0.8894, 0.385], ["O", 0.5674, 0.7652, 0.6064], ["O", 0.7607, 0.2991, 0.4368], ["Ti", 0.039, 0.9152, 0.5483], ["O", 0.1136, 0.6169, 0.0386], ["Ti", 0.6496, 0.4006, 0.3247], ["Ti", 0.7696, 0.4246, 0.5648], ["O", 0.7381, 0.3785, 0.7118], ["O", 0.4031, 0.431, 0.9176], ["O", 0.2845, 0.8849, 0.0032], ["O", 0.8551, 0.7795, 0.1906], ["O", 0.7488, 0.1201, 0.6369], ["O", 0.2559, 0.4364, 0.3849], ["Ti", 0.0705, 0.2192, 0.1636], ["Hf", 0.4966, 0.5784, 0.6081], ["O", 0.9362, 0.457, 0.5354], ["Hf", 0.375, 0.8347, 0.5558], ["Ti", 0.3347, 0.4039, 0.2417], ["Ti", 0.4791, 0.5728, 0.929], ["Ti", 0.2666, 0.7132, 0.0994], ["O", 0.5844, 0.1203, 0.409], ["Ti", 0.8187, 0.2941, 0.9654], ["O", 0.704, 0.9423, 0.0362], ["O", 0.7759, 0.8462, 0.7769], ["Ti", 0.9949, 0.6584, 0.1622], ["Ti", 0.3138, 0.7887, 0.8261], ["Ti", 0.7126, 0.5771, 0.0907], ["Ti", 0.7512, 0.8141, 0.3346], ["O", 0.3176, 0.5692, 0.1851], ["O", 0.0528, 0.275, 0.3161], ["O", 0.8408, 0.1652, 0.8498], ["O", 0.9465, 0.8915, 0.9942], ["O", 0.7279, 0.9192, 0.4815], ["O", 0.714, 0.6877, 0.951], ["O", 0.3778, 0.7838, 0.204], ["O", 0.5838, 0.0071, 0.8088], ["O", 0.6595, 0.2097, 0.9679], ["O", 0.6113, 0.7402, 0.284], ["O", 0.1497, 0.7891, 0.8145], ["O", 0.1246, 0.7907, 0.1825], ["O", 0.999, 0.2631, 0.7089], ["Ti", 0.9152, 0.1242, 0.6905], ["Hf", 0.7614, 0.0999, 0.4392], ["O", 0.1333, 0.3828, 0.9156], ["Ti", 0.9946, 0.601, 0.6276], ["O", 0.2006, 0.3474, 0.1459], ["O", 0.7032, 0.4456, 0.9828], ["O", 0.0098, 0.9899, 0.7299], ["O", 0.5001, 0.7895, 0.8912], ["O", 0.7875, 0.9986, 0.2774], ["O", 0.4141, 0.6714, 0.4451], ["O", 0.2546, 0.0204, 0.2483], ["O", 0.543, 0.5963, 0.0882], ["O", 0.4769, 0.0569, 0.1726], ["O", 0.9551, 0.7839, 0.6231], ["O", 0.1978, 0.892, 0.5414], ["O", 0.3596, 0.9248, 0.7297], ["O", 0.4026, 0.1264, 0.9578], ["O", 0.427, 0.3097, 0.1135], ["Hf", 0.9731, 0.8351, 0.8265], ["Ti", 0.6461, 0.8532, 0.8972], ["O", 0.3554, 0.6873, 0.6884], ["O", 0.4173, 0.4206, 0.6028], ["O", 0.162, 0.3377, 0.5668], ["O", 0.8076, 0.7043, 0.4357], ["Ti", 0.6653, 0.1486, 0.7897], ["O", 0.4284, 0.9309, 0.4216], ["Ti", 0.55, 0.1946, 0.0953], ["Ti", 0.4628, 0.6595, 0.2813], ["Ti", 0.1354, 0.3409, 0.7352], ["Hf", 0.4042, 0.1069, 0.7559], ["O", 0.8986, 0.4149, 0.8793], ["O", 0.0077, 0.0444, 0.1814], ["O", 0.9338, 0.6476, 0.8286], ["O", 0.3276, 0.6571, 0.946], ["Hf", 0.2904, 0.2957, 0.977], ["O", 0.1054, 0.6056, 0.5209], ["O", 0.7911, 0.5993, 0.6496], ["Ti", 0.4437, 0.0741, 0.3442], ["Ti", 0.8474, 0.9395, 0.1207], ["O", 0.6416, 0.2635, 0.214]]}, "run_times": ["r²SCAN and HSE06 on the channel's crystal in our DFT code (8 atoms): 59 s on 16 vCPUs (AMD EPYC).", "melt and quench of the insulator on the channel with PET-MAD, 10 runs (280 atoms): 1,300 to 1,727 s each on 16 vCPUs (AMD EPYC, Intel Xeon).", "r²SCAN relaxation of the stack in our DFT code, 10 runs (280 atoms): 695 to 1,142 s each on 16 vCPUs (AMD EPYC, Intel Xeon).", "melt, quench and vibrations of the glass with PET-MAD, on its energy's gradient, 6 runs (102 atoms): 4,078 to 4,319 s each on 4 vCPUs (AMD EPYC).", "r²SCAN relaxation of the glass in our DFT code, 6 runs (102 atoms): 180 to 432 s each on 16 vCPUs (AMD EPYC).", "levels of the glass in our DFT code, once with HSE06 and twice with dielectric-dependent PBE0, 6 runs (102 atoms): 377 to 1,117 s each on 16 vCPUs (AMD EPYC, Intel Xeon)."]}